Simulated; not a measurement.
{"formula": "SrIn2O4", "space_group": "Pnma", "property": "relaxed structure and ground state", "method": {"name": "MS2", "program": "VASP 6.6.1", "in_general": "The crystal is relaxed with density functional theory in VASP, a plane-wave PAW code, using MS2, a meta-GGA functional, with spin. DFT starts from a learned potential's guess (PET-MAD or PET-OMat) where that lies near the starting structure, and from the starting structure too where the guess goes far. A few collinear magnetic orders are tried wherever a moment survives, and the relaxation keeps the starting symmetry unless such an order lowers it. All this is at 0 K, for perfectly ordered crystals, without zero-point energy, spin–orbit coupling, a Hubbard U or long-range dispersion forces. VASP gives the energies, forces and stresses, and our own optimiser moves the atoms and the cell, with the stress corrected for the finite cutoff. In our tests, runs on one structure settled in states up to 0.17 eV per atom apart, and volumes were up to 8% too small."}, "values": {"volume_Å3_per_atom": 13.29, "density_g_per_cm3": 6.81, "formation_energy_eV_per_atom": -2.054, "band_gap_eV": 2.17, "least_direct_gap_eV": 2.22, "magnetic_order": "none"}, "structure": {"cell": {"a": 9.839, "b": 3.279, "c": 11.533}, "sites": [["Sr", "4c", 0.244, 0.25, 0.1534], ["In", "4c", 0.0697, 0.25, 0.3891], ["In", "4c", 0.0811, 0.25, 0.8942], ["O", "4c", 0.0807, 0.25, 0.5749], ["O", "4c", 0.2933, 0.25, 0.8325], ["O", "4c", 0.3785, 0.25, 0.5213], ["O", "4c", 0.4773, 0.25, 0.2827]], "relaxed_in": "MS2", "starting_structure": "a measured one from the Crystallography Open Database", "before_relaxation": {"space_group": "Pnma", "cell": {"a": 9.809, "b": 3.265, "c": 11.449}, "sites": [["Sr", "4c", 0.2447, 0.25, 0.1528], ["In", "4c", 0.0708, 0.25, 0.3889], ["In", "4c", 0.0804, 0.25, 0.8936], ["O", "4c", 0.083, 0.25, 0.571], ["O", "4c", 0.296, 0.25, 0.827], ["O", "4c", 0.379, 0.25, 0.519], ["O", "4c", 0.477, 0.25, 0.278]]}}, "measured": ["Measured at an unlisted temperature: a = 9.809 Å, b = 3.265 Å and c = 11.449 Å (Zeitschrift für anorganische und allgemeine Chemie, 1973; COD 2002261). The relaxed volume is 1.5% larger. In the measured cell, the relaxed fractional coordinates put every atom within 0.07 Å of its measured place."], "notes_on_the_results": {"notes": ["Relaxed SrIn₂O₄: space group Pnma, 28 atoms in the primitive cell, 13.29 Å³ per atom, 6.81 g/cm³", "Neighbours: Sr has 8 O at 2.54 to 2.74 Å. In1 and In2 have 6 O at 2.15 to 2.25 Å [InO₆ octahedron, angles 81 to 105°]. O1, O2 and O3 have 3 In at 2.15 to 2.25 Å and 2 Sr at 2.54 to 2.66 Å. O4 has 3 In (2 at 2.16 and 1 at 2.18 Å) and 2 Sr at 2.73 and 2.74 Å. The shortest Sr–In distance is 3.21 Å, Sr–Sr 3.28 Å and In–In 3.28 Å.", "Formation energy: −2.054 eV per atom, from fcc Sr (space group Fm-3m), tetragonal In (space group I4/mmm) and O₂ molecules.", "Magnetism: no moments survive from a start with parallel spins.", "Band gap (MS2): 2.17 eV, indirect, from a point near k = (0, 0.19, 0.41) to Γ. The least direct gap is 2.22 eV, at Γ. Here k is in the reciprocal axes of the conventional cell."]}, "run_times": {"this_calculation": ["VASP, MS2 single point (28 atoms, 12 k-points, spin-polarised, light settings): 19 min on 4 vCPUs (AMD EPYC).", "VASP, MS2 single point (28 atoms, 81 k-points): 6.0 min on 16 vCPUs (AMD EPYC).", "The learned potential PET-OMat, finite-difference Hessian to precondition DFT's relaxation (28 atoms): 12 s on 4 vCPUs (Intel Xeon).", "VASP, MS2 relaxation (28 atoms, 12 k-points, 4 steps): 12 min on 16 vCPUs (AMD EPYC).", "VASP, MS2 single point with band energies (28 atoms, 24 k-points, bands at 112 k-points): 41 min on 16 vCPUs (AMD EPYC).", "Together these used 17 vCPU-hours."]}}